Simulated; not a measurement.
{"formula": "C13H9Cl2N5O2S", "space_group": "P-1", "property": "Bader charges", "method": {"name": "r²SCAN+rVV10, with Bader's analysis of the density", "program": "our DFT code", "known_error": "In our tests on over 100 crystals, our DFT code's and VASP's mean charges of an element differed by 0.01 e in the median, and by about 0.3 e at most, in perchlorates, where our DFT code's match a calculation with all the electrons."}, "notes": ["Sites are numbered by element in the order of the structure's list, and are given only where an element's atoms differ by 0.05 e or more.", "A Bader charge is not an oxidation state: in a salt it's usually smaller, and in an alloy it also counts how the atoms share the space.", "Our own script averages the atoms' charges, and gives any maximum of the density on a bond between two like atoms of a non-metal or metalloid to those atoms.", "The remaining notes are on the crystal's structure and ground state.", "In a crystal of molecules, the gap in r²SCAN+rVV10 was typically 35 to 45% narrower than by G₀W₀ in our tests."], "values": {"mean_charges_e": {"C": 0.14, "H": 0.16, "O": -1.38, "N": -0.65, "S": 3.18, "Cl": -0.2}, "charges_of_unlike_sites_e": {"C1": 0.1, "C2": 0.12, "C3": 0.04, "C4": -0.16, "C5": 0.0, "C6": -0.03, "C7": -0.01, "C8": 0.01, "C9": 0.0, "C10": 1.07, "C11": 0.33, "C12": 0.38, "C13": -0.04, "H1": 0.12, "H2": 0.49, "H3": 0.11, "H4": 0.1, "H5": 0.09, "H6": 0.1, "H7": 0.07, "H8": 0.12, "H9": 0.2, "N1": -0.13, "N2": -0.08, "N3": -0.72, "N4": -1.42, "N5": -0.92}, "mean_basin_volumes_Å3": {"C": 10.4, "H": 5.6, "O": 17.4, "N": 13.3, "S": 5.6, "Cl": 28.3}}, "structure": {"cell": {"a": 7.427, "b": 8.394, "c": 12.808, "alpha": 89.16, "beta": 84.23, "gamma": 64.5}, "sites": [["C", "2i", 0.0295, 0.2348, 0.0153], ["C", "2i", 0.0482, 0.2963, 0.9146], ["C", "2i", 0.1818, 0.1902, 0.0802], ["C", "2i", 0.2239, 0.3139, 0.8805], ["C", "2i", 0.2616, 0.1598, 0.3683], ["C", "2i", 0.3327, 0.9576, 0.6976], ["C", "2i", 0.3359, 0.279, 0.3331], ["C", "2i", 0.3546, 0.2076, 0.0452], ["C", "2i", 0.3763, 0.2694, 0.9459], ["C", "2i", 0.379, 0.7172, 0.4627], ["C", "2i", 0.3907, 0.9813, 0.371], ["C", "2i", 0.4047, 0.0799, 0.6635], ["C", "2i", 0.4608, 0.7791, 0.6986], ["H", "2i", 0.1037, 0.2043, 0.3937], ["H", "2i", 0.1287, 0.2825, 0.6446], ["H", "2i", 0.1618, 0.144, 0.1579], ["H", "2i", 0.1742, 1.0045, 0.7229], ["H", "2i", 0.2341, 0.4173, 0.3316], ["H", "2i", 0.4024, 0.6854, 0.7241], ["H", "2i", 0.4725, 0.1726, 0.0964], ["H", "2i", 0.5103, 0.2845, 0.9182], ["H", "2i", 0.4759, 0.3386, 0.5082], ["O", "2i", 0.0941, 0.5623, 0.741], ["O", "2i", 0.4602, 0.3907, 0.7519], ["N", "2i", 0.0923, 0.7613, 0.4202], ["N", "2i", 0.1255, 0.8893, 0.3807], ["N", "2i", 0.2465, 0.6516, 0.4725], ["N", "2i", 0.2684, 0.2617, 0.6631], ["N", "2i", 0.3069, 0.8645, 0.4069], ["S", "2i", 0.2626, 0.3984, 0.7559], ["Cl", "2i", 0.1412, 0.6559, 0.1642], ["Cl", "2i", 0.1842, 0.7871, 0.9383]], "relaxed_in": "r²SCAN+rVV10", "starting_structure": "a measured one from the Crystallography Open Database"}, "ground_state": {"method": "r²SCAN+rVV10", "program": "our DFT code", "energy_above_hull_meV_per_atom": 370, "magnetic_order": "none"}, "notes_on_the_results": {"notes": ["The basins leave out 3% of the cell, where the density is under 0.001 electrons per bohr³."]}, "run_times": {"this_property": ["Our DFT code, r²SCAN+rVV10 single point with Bader charges (64 atoms, 75 k-points): 86 s on 16 vCPUs (Intel Xeon)."]}}